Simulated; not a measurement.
{"formula": "Sr2Zn3Si", "space_group": "Fmmm", "property": "Bader charges", "method": {"name": "r²SCAN, with Bader's analysis of the density", "program": "our DFT code", "known_error": "In our tests on over 100 crystals, our DFT code's and VASP's mean charges of an element differed by 0.01 e in the median, and by about 0.3 e at most, in perchlorates, where our DFT code's match a calculation with all the electrons."}, "notes": ["Sites are numbered by element in the order of the structure's list, and are given only where an element's atoms differ by 0.05 e or more.", "A Bader charge is not an oxidation state: in a salt it's usually smaller, and in an alloy it also counts how the atoms share the space.", "Our own script averages the atoms' charges, and gives any maximum of the density on a bond between two like atoms of a non-metal or metalloid to those atoms.", "Electrons between the atoms, as in an electride, count as an atom's unless the density has a maximum there."], "values": {"mean_charges_e": {"Sr": 1.36, "Zn": -0.53, "Si": -1.15}, "charges_of_unlike_sites_e": {"Zn1": -0.47, "Zn2": -0.55}, "mean_basin_volumes_Å3": {"Sr": 20.3, "Zn": 24.9, "Si": 31.1}}, "structure": {"cell": {"a": 8.768, "b": 8.828, "c": 15.126}, "sites": [["Sr", "8f", 0.25, 0.25, 0.25], ["Sr", "8g", 0.2381, 0, 0], ["Zn", "8i", 0, 0, 0.1713], ["Zn", "16m", 0, 0.2417, 0.4162], ["Si", "8i", 0, 0, 0.3341]], "relaxed_in": "r²SCAN", "starting_structure": "a calculated one from the Alexandria database"}, "ground_state": {"method": "r²SCAN", "program": "our DFT code", "energy_above_hull_meV_per_atom": 34, "magnetic_order": "none"}, "run_times": {"this_property": ["Our DFT code, r²SCAN single point with Bader charges (12 atoms, 288 k-points): 42 s on 4 vCPUs (AMD EPYC)."]}}